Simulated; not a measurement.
{"formula": "Cs2Pr2ThTe6", "space_group": "C2/m", "property": "band gap", "method": {"name": "HSE06, without phonons or spin–orbit coupling, but for the values that name the coupling", "program": "our DFT code", "known_error": "In our tests on six semiconductors with 4f electrons in the core, HSE06's gap was narrower than the measured one, mostly an edge of absorption, by 0.35 eV on average and by up to 0.6."}, "notes": ["Real 4f levels can lie within the gap, and absorb light below it.", "Coordinates of k are in the reciprocal axes of the conventional cell.", "The remaining notes are on the crystal's structure and ground state.", "Pr is calculated as trivalent, with its 4f electrons held in the core, so their moment and levels are left out. Its PAW file is pslibrary's, regenerated with an added f projector that was set by agreement with VASP.", "The ground state's values with spin–orbit coupling are our DFT code's without it, plus the changes that VASP finds in r²SCAN, since our DFT code can't add it with our PAW files that hold 4f electrons in the core."], "caution": "The crystal's structure or ground state is in some doubt; see the notes after the results.", "values": {"band_gap_eV": 2.04, "gap_type": "indirect", "valence_top_at": "Γ", "conduction_bottom_at": "zone-boundary point k = (0, 1, 0)", "least_direct_gap_eV": 2.33, "least_direct_gap_at": "zone-boundary point k = (0, 1, 0)", "band_gap_with_spin_orbit_eV": 1.78, "least_direct_gap_with_spin_orbit_eV": 2.26}, "structure": {"cell": {"a": 7.925, "b": 13.713, "c": 9.438, "beta": 106.58}, "sites": [["Cs", "4g", 0, 0.1689, 0], ["Pr", "4h", 0, 0.3329, 0.5], ["Th", "2c", 0, 0, 0.5], ["Te", "4i", 0.2618, 0, 0.3042], ["Te", "8j", 0.2313, 0.1627, 0.6967]], "relaxed_in": "r²SCAN+rVV10", "starting_structure": "a calculated one from the Alexandria database"}, "ground_state": {"method": "r²SCAN+rVV10", "program": "our DFT code", "energy_above_hull_meV_per_atom": 10, "band_gap_eV": 1.72, "band_gap_with_spin_orbit_eV": 1.46, "magnetic_order_without_4f_moments": "none"}, "notes_on_the_results": {"notes": ["The gap with spin–orbit coupling is HSE06's, less the 0.26 eV that the coupling takes from the gap in VASP's r²SCAN on this structure. That is only an estimate, and may be too wide, since VASP's band edges weren't searched for. The least direct gap with it is estimated in the same way. The coupling can't be added in our DFT code, since our PAW files with 4f electrons in the core are only scalar-relativistic.", "The remaining notes are on the crystal's structure and ground state.", "The ground state's band edges weren't searched for again with spin–orbit coupling, so its gap with that may be too wide."]}, "run_times": {"this_property": ["Our DFT code, HSE06 single point with band energies (11 atoms, 3×3×3 k-mesh, bands at 5 k-points): 3.9 min on 16 vCPUs (Intel Xeon)."]}}